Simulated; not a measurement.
{"material": "amorphous SiO₂/largely crystalline HfO₂ with an oxide layer of 75% Li and 25% V", "family": "dipole layers between amorphous silica and largely crystalline hafnia", "design": {"dopant": "V", "codopant": "Li", "share": 75}, "added_cations_1e14_per_cm2": {"Li": 5.44, "V": 1.81}, "method": "Learned potentials made this structure. NEP89 quenched the two films, and PET-MAD relaxed them, and then, with every mass set to 25 u, melted the middle of the stack at 5000 K, held it at 3200 K for 4.5 ps, cooled it to 1400 K in 9 ps and then to 100 K, and relaxed it. r²SCAN at 500 eV (PAW, Γ point, dipole correction) then relaxed it for up to 12 steps, towards 0.12 eV/Å. Atoms tagged 0 stayed where the potentials put them, and those tagged 2 moved as one body. The undoped stacks' and crystalline oxides' values were calculated beforehand in the DFT code, with the same PAW files. A threshold shift is the vacuum step of a blank, which is the same stack with a layer of HfO₂, less this stack's.", "check_against_measurements": "This method missed its check: for six elements, differences between mean shifts were 0.32 V off, where 0.25 was allowed and predicting no change gives 0.44. That supports a large change's direction, and not its size. The other quantities are unchecked. No measured shift was compared for Li. No measured shift was compared for V.", "limits": "There is no silicon channel, gate metal or fixed charge, and the layer was put at the interface by hand. The potentials have no explicit long-range electrostatics. PET-MAD's energies favour large dipoles more than r²SCAN's do, so it probably exaggerates differences between layers. The slab's free faces can set its gap. The melt's height is fixed by an assumed volume for each oxide, which the added thickness mostly repeats.", "note": "This is one small glass. Its step scatters from glass to glass by 0.6 to 1.2 V, depending on the layer, so only the mean of many is a prediction. A state's shares are as the DFT code divides it among the atoms, and another division would give other shares.", "zero_of_the_shifts": "The blank only adds HfO₂ to HfO₂, which should shift nothing, yet its vacuum step lies 0.26 ± 0.05 V from that of the stack with no layer, for an unknown cause. So the zero of these shifts is unsure by about that much, and those from the blank were mostly more negative than the measured ones.", "threshold_shift_of_all_cells_V": {"mean": -0.813, "standard_error": 0.087, "cells": 126, "mean_from_the_stack_with_no_layer": -0.547}, "r2SCAN": {"vacuum_step_hafnia_less_silica_eV": -0.632, "slab_gap_eV": 2.685, "highest_filled_state_shares": {"O": 0.96, "Si": 0.0, "Hf": 0.04, "Li": 0.0, "V": 0.0}, "lowest_empty_state_shares": {"O": 0.28, "Si": 0.01, "Hf": 0.03, "Li": 0.0, "V": 0.68}, "threshold_shift_V": -0.135, "largest_force_left_eV_per_angstrom": 0.043, "dopants": {"Li": {"effective_coordination_number": 3.12, "oxygen_bond_angstrom": 1.931, "share_of_its_oxygens_on_Si": 0.6, "share_of_its_oxygens_on_Hf": 0.6}, "V": {"effective_coordination_number": 3.76, "oxygen_bond_angstrom": 1.707, "share_of_its_oxygens_on_Si": 0.25, "share_of_its_oxygens_on_Hf": 0.75}}, "Si_O_Si_bridges": 41, "oxygens_on_one_Si": 14, "O_O_bonds": 0}, "structure_from_the_learned_potentials": {"cell_angstrom": [10.5, 10.5, 28.0], "elements": "O Si Si O O Si Si O O Si O O O O O O Si Si O O O O O Si O O O O O Si O O Si Si Si O O O O O Si O Si O O Si O Si O O O O O O Si Si Si O Si O Si O O O O O Si Si Si O O O O O Hf O O O O O Hf O Hf O Hf O O O O Hf O O O O O Hf O Hf Hf O Hf O O Hf Hf O O O O Hf O O Hf O O Hf Hf O Hf Hf O Hf Hf O O O Hf O O O O Hf O Hf O O Hf Hf O O O O O O Li Li V O O O Li Li Li O O O O O Li V", "tags": "1000100101101101111100110000111110100111001011001001100111001011001001112222122121212212112222211222212112121122122112121111112121122112221111111111111111111111", "positions_angstrom": [[1.142, 3.683, 10.661], [0.858, 0.258, 6.506], [0.683, 7.931, 6.158], [0.767, 7.976, 7.788], [1.93, 7.314, 14.474], [5.648, 7.048, 6.413], [1.409, 3.101, 6.571], [3.351, 9.396, 12.278], [6.904, 7.275, 5.361], [3.183, 0.217, 13.332], [8.673, 8.203, 11.74], [8.52, 2.298, 8.034], [3.581, 10.013, 14.769], [4.18, 1.454, 12.984], [2.857, 6.079, 7.878], [10.198, 10.457, 11.907], [0.894, 6.978, 13.236], [4.214, 9.348, 16.187], [9.776, 5.44, 11.406], [2.151, 9.222, 9.897], [10.346, 3.455, 6.313], [1.143, 9.414, 5.624], [1.498, 5.622, 12.566], [8.939, 6.031, 14.855], [4.306, 6.373, 5.757], [8.108, 4.556, 6.812], [7.948, 8.412, 7.445], [8.141, 2.042, 5.561], [4.521, 10.06, 10.047], [7.668, 2.623, 9.467], [8.435, 3.412, 10.727], [1.397, 6.246, 10.026], [3.51, 8.932, 10.69], [8.178, 8.204, 5.824], [6.117, 10.384, 10.473], [1.36, 10.481, 8.029], [1.685, 6.778, 5.63], [3.14, 1.938, 10.069], [6.784, 9.335, 9.444], [5.263, 7.02, 13.185], [8.206, 0.493, 6.114], [6.148, 6.028, 7.561], [0.03, 0.518, 13.387], [6.993, 0.261, 7.209], [9.956, 6.856, 13.925], [10.024, 8.94, 11.403], [1.627, 2.932, 8.158], [8.802, 3.104, 6.637], [10.102, 9.099, 9.785], [5.395, 8.51, 7.142], [6.852, 3.969, 9.063], [5.282, 10.37, 16.937], [3.788, 7.336, 10.276], [9.749, 0.4, 6.628], [2.838, 5.842, 6.284], [2.381, 3.219, 9.658], [8.331, 5.148, 10.731], [7.187, 5.769, 11.64], [6.639, 9.308, 7.878], [1.596, 1.596, 5.938], [0.83, 5.186, 11.129], [2.412, 4.269, 5.998], [0.78, 8.131, 12.116], [6.776, 1.365, 10.068], [9.667, 7.594, 5.635], [8.064, 9.692, 5.119], [2.926, 6.112, 9.49], [0.899, 9.18, 8.879], [7.376, 5.182, 8.129], [8.406, 5.822, 9.211], [1.656, 0.739, 13.434], [3.393, 4.587, 9.814], [4.551, 6.459, 21.069], [4.22, 8.208, 22.88], [3.072, 9.959, 22.454], [7.029, 4.709, 22.834], [6.196, 5.989, 16.923], [9.474, 8.212, 22.877], [7.072, 9.962, 20.874], [8.908, 4.429, 14.543], [0.408, 1.209, 21.348], [9.43, 1.668, 13.65], [5.665, 4.708, 21.356], [8.652, 7.226, 18.566], [3.075, 2.958, 22.452], [1.777, 4.714, 22.83], [5.371, 4.175, 13.919], [7.078, 6.453, 20.872], [2.901, 1.095, 18.514], [6.82, 10.157, 18.541], [4.548, 2.959, 21.061], [4.546, 9.962, 21.07], [9.799, 6.462, 21.064], [1.776, 1.209, 22.82], [9.473, 4.714, 22.881], [1.805, 9.853, 18.658], [8.234, 1.193, 18.983], [8.328, 6.459, 22.457], [5.663, 1.211, 21.359], [9.471, 1.205, 22.876], [8.326, 2.96, 22.462], [0.554, 2.551, 17.177], [1.823, 2.963, 20.868], [1.75, 2.915, 18.766], [7.259, 3.05, 18.773], [7.078, 2.96, 20.876], [4.133, 2.226, 15.508], [9.799, 2.963, 21.072], [0.534, 1.128, 19.276], [9.729, 0.936, 17.656], [9.792, 9.959, 21.059], [7.032, 8.209, 22.826], [4.486, 1.86, 17.496], [1.823, 9.956, 20.867], [1.827, 6.458, 20.868], [9.711, 3.823, 16.33], [6.874, 6.544, 18.694], [4.217, 1.214, 22.88], [5.516, 6.159, 15.06], [3.075, 6.458, 22.455], [0.632, 4.699, 19.154], [8.164, 0.402, 14.951], [10.457, 6.484, 18.411], [6.022, 8.326, 19.095], [8.701, 4.165, 18.046], [6.278, 9.752, 11.914], [0.414, 4.713, 21.353], [3.7, 5.406, 15.752], [1.779, 8.211, 22.824], [8.1, 10.154, 16.949], [0.464, 9.969, 17.225], [8.326, 9.958, 22.456], [7.029, 1.213, 22.835], [7.031, 8.041, 12.809], [1.63, 6.61, 17.178], [4.219, 4.705, 22.875], [0.412, 8.213, 21.349], [5.661, 8.21, 21.356], [10.076, 10.019, 14.597], [5.704, 1.251, 19.159], [6.066, 4.719, 19.283], [0.689, 8.164, 19.233], [8.76, 2.039, 16.236], [3.033, 9.112, 17.253], [0.846, 9.082, 15.641], [4.911, 4.656, 17.618], [2.096, 5.919, 15.725], [4.808, 7.981, 15.613], [6.588, 1.692, 14.362], [3.439, 3.536, 18.017], [3.928, 8.188, 13.777], [8.775, 3.241, 12.974], [3.033, 0.531, 9.078], [6.08, 3.01, 17.228], [7.482, 6.643, 14.524], [1.112, 4.603, 15.494], [9.556, 6.023, 16.384], [7.317, 9.314, 14.257], [5.484, 5.365, 12.157], [5.111, 2.472, 14.163]]}, "structure_after_r2SCAN": {"cell_angstrom": [10.5, 10.5, 28.0], "elements": "O Si Si O O Si Si O O Si O O O O O O Si Si O O O O O Si O O O O O Si O O Si Si Si O O O O O Si O Si O O Si O Si O O O O O O Si Si Si O Si O Si O O O O O Si Si Si O O O O O Hf O O O O O Hf O Hf O Hf O O O O Hf O O O O O Hf O Hf Hf O Hf O O Hf Hf O O O O Hf O O Hf O O Hf Hf O Hf Hf O Hf Hf O O O Hf O O O O Hf O Hf O O Hf Hf O O O O O O Li Li V O O O Li Li Li O O O O O Li V", "tags": "1000100101101101111100110000111110100111001011001001100111001011001001112222122121212212112222211222212112121122122112121111112121122112221111111111111111111111", "positions_angstrom": [[1.133, 3.612, 10.636], [0.858, 0.258, 6.506], [0.683, 7.931, 6.158], [0.767, 7.976, 7.788], [2.07, 7.159, 14.42], [5.648, 7.048, 6.413], [1.409, 3.101, 6.571], [3.392, 9.27, 12.287], [6.904, 7.275, 5.361], [3.283, 0.072, 13.359], [8.726, 8.156, 11.815], [8.52, 2.298, 8.034], [3.674, 9.85, 14.782], [4.292, 1.294, 12.984], [2.857, 6.079, 7.878], [10.297, 10.384, 11.935], [0.97, 6.872, 13.223], [4.314, 9.198, 16.199], [9.783, 5.383, 11.404], [2.176, 9.193, 9.874], [10.346, 3.455, 6.313], [1.143, 9.414, 5.624], [1.528, 5.515, 12.526], [9.026, 5.938, 14.874], [4.306, 6.373, 5.757], [8.108, 4.556, 6.812], [7.948, 8.412, 7.445], [8.141, 2.042, 5.561], [4.53, 10.016, 10.073], [7.66, 2.611, 9.462], [8.445, 3.38, 10.707], [1.384, 6.178, 10.003], [3.52, 8.869, 10.688], [8.178, 8.204, 5.824], [6.122, 10.36, 10.484], [1.36, 10.481, 8.029], [1.685, 6.778, 5.63], [3.162, 1.903, 10.056], [6.793, 9.326, 9.44], [5.313, 6.922, 13.219], [8.206, 0.493, 6.114], [6.148, 6.028, 7.561], [0.135, 0.441, 13.415], [6.993, 0.261, 7.209], [10.069, 6.774, 13.98], [10.078, 8.872, 11.435], [1.627, 2.932, 8.158], [8.802, 3.104, 6.637], [10.124, 9.062, 9.814], [5.395, 8.51, 7.142], [6.852, 3.969, 9.063], [5.389, 10.22, 16.928], [3.784, 7.28, 10.266], [9.749, 0.4, 6.628], [2.838, 5.842, 6.284], [2.388, 3.175, 9.647], [8.336, 5.114, 10.723], [7.19, 5.731, 11.623], [6.639, 9.308, 7.878], [1.596, 1.596, 5.938], [0.827, 5.112, 11.103], [2.412, 4.269, 5.998], [0.838, 8.035, 12.113], [6.764, 1.351, 10.06], [9.667, 7.594, 5.635], [8.064, 9.692, 5.119], [2.918, 6.065, 9.484], [0.899, 9.18, 8.879], [7.376, 5.182, 8.129], [8.418, 5.804, 9.207], [1.764, 0.617, 13.479], [3.386, 4.543, 9.799], [4.682, 6.306, 21.071], [4.352, 8.056, 22.882], [3.203, 9.806, 22.456], [7.16, 4.556, 22.836], [6.345, 5.832, 16.912], [9.605, 8.059, 22.879], [7.203, 9.81, 20.876], [8.997, 4.342, 14.539], [0.539, 1.056, 21.349], [9.57, 1.614, 13.68], [5.796, 4.556, 21.357], [8.777, 7.093, 18.589], [3.206, 2.806, 22.453], [1.908, 4.562, 22.832], [5.452, 4.045, 13.898], [7.209, 6.3, 20.874], [3.011, 0.96, 18.528], [6.939, 10.008, 18.544], [4.679, 2.806, 21.063], [4.678, 9.809, 21.071], [9.93, 6.31, 21.066], [1.907, 1.056, 22.822], [9.604, 4.562, 22.882], [1.906, 9.722, 18.663], [8.35, 1.042, 18.993], [8.459, 6.307, 22.459], [5.794, 1.059, 21.361], [9.602, 1.052, 22.877], [8.457, 2.808, 22.464], [0.658, 2.44, 17.176], [1.954, 2.81, 20.87], [1.87, 2.779, 18.765], [7.375, 2.907, 18.777], [7.209, 2.807, 20.878], [4.262, 2.073, 15.502], [9.93, 2.81, 21.074], [0.645, 0.994, 19.274], [9.841, 0.825, 17.663], [9.923, 9.807, 21.061], [7.163, 8.056, 22.828], [4.596, 1.712, 17.502], [1.954, 9.804, 20.869], [1.958, 6.306, 20.869], [9.81, 3.701, 16.326], [7.002, 6.398, 18.696], [4.348, 1.061, 22.882], [5.624, 6.026, 15.074], [3.206, 6.306, 22.457], [0.761, 4.559, 19.148], [8.258, 0.301, 14.973], [10.582, 6.35, 18.424], [6.144, 8.175, 19.09], [8.813, 4.029, 18.063], [6.324, 9.709, 11.91], [0.544, 4.561, 21.355], [3.807, 5.248, 15.752], [1.91, 8.058, 22.826], [8.209, 10.037, 16.944], [0.562, 9.848, 17.234], [8.457, 9.806, 22.458], [7.16, 1.061, 22.837], [7.044, 7.997, 12.832], [1.712, 6.488, 17.136], [4.35, 4.552, 22.876], [0.543, 8.06, 21.351], [5.792, 8.058, 21.357], [10.147, 9.917, 14.595], [5.817, 1.09, 19.157], [6.19, 4.569, 19.281], [0.818, 8.023, 19.232], [8.846, 1.932, 16.245], [3.129, 8.983, 17.265], [0.909, 8.981, 15.654], [5.045, 4.5, 17.622], [2.207, 5.779, 15.699], [4.882, 7.811, 15.663], [6.707, 1.607, 14.346], [3.554, 3.392, 18.007], [3.861, 7.96, 13.821], [8.91, 3.185, 12.985], [3.054, 0.473, 9.099], [6.19, 2.854, 17.238], [7.578, 6.562, 14.518], [1.207, 4.482, 15.436], [9.632, 5.892, 16.406], [7.33, 9.25, 14.284], [5.522, 5.277, 12.19], [5.211, 2.342, 14.145]]}, "run_times": ["melt and quench of 2 cells with the learned potential PET-MAD, 64 runs (160 atoms): 2,052 to 5,844 s each on 4 vCPUs (AMD EPYC, Intel Xeon).", "r²SCAN relaxation, 127 runs (160 atoms): 99 to 671 s each on 16 vCPUs (AMD EPYC, Intel Xeon).", "HSE06 single point, 4 runs (160 atoms): 463 to 882 s each on 16 vCPUs (AMD EPYC, Intel Xeon)."]}